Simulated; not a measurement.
{"formula": "GdY2Mg3Pd2Ag", "space_group": "Amm2", "property": "Bader charges", "method": {"name": "r²SCAN, with Bader's analysis of the density", "program": "our DFT code", "known_error": "In our tests on over 100 crystals, our DFT code's and VASP's mean charges of an element differed by 0.01 e in the median, and by about 0.3 e at most, in perchlorates, where our DFT code's match a calculation with all the electrons."}, "notes": ["A Bader charge is not an oxidation state: in a salt it's usually smaller, and in an alloy it also counts how the atoms share the space.", "Our own script averages the atoms' charges, and gives any maximum of the density on a bond between two like atoms of a non-metal or metalloid to those atoms.", "Electrons between the atoms, as in an electride, count as an atom's unless the density has a maximum there.", "The remaining notes are on the crystal's structure and ground state.", "r²SCAN can choose the wrong magnetic order in a metal."], "values": {"mean_charges_e": {"Gd": 1.34, "Y": 1.56, "Mg": 1.28, "Pd": -2.68, "Ag": -2.95}, "mean_basin_volumes_Å3": {"Gd": 20.5, "Y": 17.8, "Mg": 8.8, "Pd": 37.9, "Ag": 42.3}}, "structure": {"cell": {"a": 4.049, "b": 13.093, "c": 7.572}, "sites": [["Gd", "2a", 0, 0, 0], ["Y", "4d", 0, 0.2088, 0.3703], ["Mg", "2b", 0.5, 0, 0.3325], ["Mg", "4e", 0.5, 0.1249, 0.7041], ["Pd", "4e", 0.5, 0.1674, 0.0803], ["Ag", "2a", 0, 0, 0.5796]], "relaxed_in": "r²SCAN", "starting_structure": "a calculated one from the Open Quantum Materials Database"}, "ground_state": {"method": "r²SCAN", "program": "our DFT code", "energy_above_hull_meV_per_atom": 3, "magnetic_order": "antiferromagnetic"}, "run_times": {"this_property": ["Our DFT code, r²SCAN single point with Bader charges (18 atoms, 240 k-points, spin-polarised): 4.4 min on 16 vCPUs (Intel Xeon)."]}}